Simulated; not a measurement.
{"formula": "Sc5SiS4", "space_group": "I4/m", "property": "surface energy and work function", "of": {"face": "(1 0 0)", "terminations": ["half a plane of ScS, with ScS at 0.82 Å, ScS at 1.67 Å and ScSi at 2.50 Å beneath it as cut", "half a plane of ScS, with ScS at 0.85 Å and ScSi at 1.67 Å beneath it as cut"]}, "method": {"name": "r²SCAN on a slab", "program": "dft", "known_error": "In our r²SCAN tests, work functions were 0.2 eV too low on average and up to 0.7 (37 faces of 16 crystals), and five elements' mean surface energies within 21% of measurement; compounds' are untested."}, "notes": ["The surface stress is rough: in our test on one face of a metal, it went from 0.8 to 1.9 N/m with the mesh and the thickness.", "The cut leaves half of one plane on each side, and a face that ends in a whole plane can have very different values.", "The cut breaks 14.8 Sc–S (2.62 to 2.66 Å) and 3.4 Sc–Si (2.60 Å) bonds per nm², for the two new faces together.", "The slab's two sides differ, so its energy and stress are their means, and any pair of numbers is in the order of the terminations.", "The slab is bare and stoichiometric. A learned potential (PET-OMat) chose its cut and starting positions, from which r²SCAN relaxed it, with its middle held. A reconstruction may have been missed, and no other thickness was tried."], "structure": {"cell": {"a": 8.34, "c": 5.26}, "sites": [["Sc", "2a", 0, 0, 0], ["Sc", "8h", 0.2035, 0.4022, 0], ["Si", "2b", 0, 0, 0.5], ["S", "8h", 0.0995, 0.6981, 0]], "relaxed_in": "r²SCAN", "starting_structure": "a calculated one from the Alexandria database", "slab": {"atoms": 60, "thickness_A": 12.5, "surface_cell": {"a": 5.26, "b": 16.68, "gamma": 90.0}}}, "values": {"mean_surface_energy_J_per_m2": 0.99, "work_function_eV": [2.78, 3.08], "mean_tensile_surface_stress_averaged_over_directions_N_per_m": 1.2, "outer_atoms_move_out_from_slab_middle_A": [{"S": 0.11, "Sc": -0.17}, {"S": 0.07, "Sc": -0.33}]}, "ground_state": {"method": "r²SCAN", "program": "dft", "energy_above_hull_meV_per_atom": 2, "magnetic_order": "none"}, "notes_on_the_results": {"notes": ["Another cut of this face gives 0.93 J/m², as the mean of its two sides."]}, "run_times": {"this_property": ["The learned potential PET-OMat, first guess at the structure, which DFT may not use (10 atoms): 8 s on 4 vCPUs (AMD EPYC).", "The learned potential PET-OMat, screening and relaxations of candidate slabs, 3 runs (at most 112 atoms): from 31 s (1 face) to 2.6 min (14 faces) on 16 vCPUs (AMD EPYC), summing to 4.2 min.", "r²SCAN relaxation in a fixed cell, 4 runs (cell with vacuum): from 17 s (40 atoms, 25 k-points, 4 steps) to 84 s (60 atoms, 21 k-points, 5 steps) on 16 vCPUs (AMD EPYC), summing to 2.9 min.", "r²SCAN single point, 8 runs: from 12 s (10 atoms, 11×11×11 k-mesh) to 1.7 min (60 atoms, 44 k-points, cell with vacuum) on 16 vCPUs (AMD EPYC), summing to 5.6 min.", "Together these used 3.4 vCPU-hours.", "These runs were for 4 cuts of its faces together."]}}